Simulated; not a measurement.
{"formula": "Y2MgS4", "space_group": "Fd-3m", "property": "point defect", "of": {"defect": "Mg vacancy"}, "method": {"name": "HSE06 supercell at one k-point, with the atoms held where r²SCAN left them after a search in PBEsol, and corrected for its size", "program": "VASP 6.6.1, with our DFT code for the band gap and the permittivities, and pydefect 0.10.1 for the correction"}, "notes": ["The remaining notes are on the crystal's structure and ground state.", "The gap in r²SCAN is typically 20 to 30% too narrow, by our tests."], "caution": "Some of these results are doubtful; see the notes after them.", "values": {"host_band_gap_eV": 2.78, "stable_charges": null, "transition_levels": [{"charges": "+4/+3", "above_valence_band_eV": null, "below_conduction_band_eV": null}, {"charges": "+3/+2", "above_valence_band_eV": null, "below_conduction_band_eV": null}, {"charges": "+2/-2", "above_valence_band_eV": null, "below_conduction_band_eV": null}]}, "structure": {"origin_choice": 2, "cell": {"a": 11.141}, "sites": [["Y", "16c", 0, 0, 0], ["Mg", "8b", 0.375, 0.375, 0.375], ["S", "32e", 0.2456, 0.2456, 0.2456]], "relaxed_in": "r²SCAN", "starting_structure": "a calculated one from the Materials Project"}, "ground_state": {"method": "r²SCAN", "program": "our DFT code", "energy_above_hull_meV_per_atom": 11, "magnetic_order": "none"}, "notes_on_the_results": {"notes": ["Charges from +4 to −2 were calculated, in a supercell of 56 atoms whose images lie 11.1 Å apart. There, at one mean-value k-point, away from Γ, VASP relaxed 44 defect structures with PBEsol, and then, with r²SCAN, the best at each charge that the defect held. A relaxation stops, often at its first step in the second functional, once it is predicted to gain under 4 meV more in the first or 8 meV in the second, and that gain is counted. One that runs out of steps may have up to 50 meV left. The size correction (after Kumagai and Oba) uses a static permittivity of 11.8.", "VASP then ran HSE06 on seven of the defect's structures and on the perfect cell, with the atoms held. Those are the states that were stable in r²SCAN or might become so, and the hybrid hasn't tested any other charge. The valence-band top is the perfect cell's highest level, moved by r²SCAN's step from its k-point to the true top, and the gap of 2.8 eV is HSE06's by our DFT code.", "As the Fermi level rises through the gap, the defect's charge seems to go from +4 to +3, then +2, then −2. (+4/+3) isn't settled, and came out 0.05 eV above the valence-band top and 2.73 eV below the conduction-band bottom. (+3/+2) isn't settled, and came out 0.18 eV above the valence-band top and 2.60 eV below the conduction-band bottom. (+2/−2) isn't settled: at a charge of 0, a further hole may well be held like the one before it, but this method can't show by how much. The charge of +2 may not be stable at all, since the state at a charge of 0 may lie lower.", "Counting from the valence-band top, the study from r²SCAN's energies, in the same gap, has (+3/+2) at 0.30 eV; (+2/−2) unsettled at 0.81 eV. Not all of that study's levels are settled.", "At a charge of −2, its 4 nearest S (at first 2.50 Å away) move about 0.15 Å outwards. At a charge of +2, one S atom nearby moves 2.5 Å, into the empty site, and then has 2 S at 2.09 Å. At a charge of +3, with one unpaired electron and 65% of the atoms' spin on two S, one S atom nearby moves 2.8 Å, into the empty site, and then has 2 S at 2.06 Å. At a charge of +4, one S atom nearby moves 2.8 Å, into the empty site, and then has 3 S at 2.10 to 2.13 Å.", "At a charge of 0 or above, the vacancy's holes can bond the anions around it in many ways. So further starting structures brought those anions together, or moved one towards the empty site. The most promising new structures, if any, were also relaxed in r²SCAN, and count where it finds them clearly lower. A still lower one isn't ruled out. That near the valence-band top, and at so high a charge, (+4/+3) and (+3/+2) may not lie in the gap at all, given the error of the correction for the cell's size.", "These further numbers aren't settled. By HSE06's own states, at +4, +3, +2, +1, −1 and −2, (+2/−2) lies 0.87 eV above the valence-band top.", "At a charge of +4 it has in effect become S on Mg's site beside a vacancy of S. No barrier to that change was calculated, so a plain vacancy may persist, with other levels. Only the nearest neighbours are listed, so longer bonds may be left out.", "The study in r²SCAN has these doubts, which the hybrid hasn't tested. With the Fermi level at the valence-band top, Y on Mg's site and a distant vacancy of Y together cost 0.6 eV less, so there this vacancy may turn into such a pair.", "HSE06 often makes so wide a gap too narrow, by a few tenths of an eV or, in the widest, by over 2 eV, so levels may lie further from one edge or both than is given, and one just inside the true gap may be missed."], "on_the_method": {"known_error": "This sort of defect wasn't checked systematically, but donors' levels deeper than 0.1 eV were 0.3 eV from measured ones on average, and anion vacancies' 0.5 eV."}}, "run_times": {"this_property": ["Our DFT code, r²SCAN single point (14 atoms, 3×3×3 k-mesh): 5 s on 4 vCPUs (Intel Xeon).", "Our DFT code, HSE06 single point (14 atoms, 3×3×3 k-mesh): 12 s on 16 vCPUs (AMD EPYC).", "Our DFT code, r²SCAN single point with band energies (14 atoms, 4×4×4 k-mesh, bands at 4 k-points): 7 s on 4 vCPUs (Intel Xeon).", "Our DFT code, r²SCAN DFPT Γ-point phonons, permittivity and Born charges with their ground state (14 atoms, 4×4×4 k-mesh, further k-points of its own for the field's response): 35 s on 16 vCPUs (AMD EPYC).", "pydefect, finite-size charge corrections, 54 runs: 1 to 3 s each on 4 vCPUs, summing to 2.1 min.", "Its runs, timed or not, include those on the perfect crystal, and the semilocal search for the defect's structures."]}}